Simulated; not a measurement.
{"formula": "Cu2F3", "space_group": "Imm2", "property": "electric field gradients and quadrupole couplings", "method": {"name": "r²SCAN+U (U = 3 eV on Cu)", "program": "dft", "known_error": "In our tests on 74 crystals, none a known magnet or with a U, 83 quadrupole couplings lay typically 10% from the measured ones, but small ones can be far off, and in four salts with nearly degenerate d orbitals Fe's Mössbauer splittings were mostly 1.6 to 3 times too large."}, "notes": ["The gradients are for atoms at rest. Vzz is the tensor's principal value of largest size. A coupling is the size of eQVzz/h, for the isotope's tabulated quadrupole moment Q (Stone, IAEA, INDC(NDS)-0833, 2021). A site's number counts its element's sites in the structure's order.", "The gradients are those of the magnetic state, whose order, uneven filling of the orbitals or slight distortion can give a site a gradient or an asymmetry that the structure's symmetry forbids. Where it makes a site's atoms differ, the largest is given. An NQR line leaves out the hyperfine field of that order, which would split it.", "The remaining notes are on the crystal's structure and ground state.", "r²SCAN+U can choose the wrong magnetic order, or give one to a crystal that really has none."], "caution": "Some of these results are doubtful; see the notes after them.", "structure": {"cell": {"a": 4.037, "b": 9.547, "c": 3.177}, "sites": [["Cu", "4d", 0, 0.1537, 0], ["F", "2a", 0, 0, 0.4216], ["F", "4d", 0, 0.3102, 0.5742]], "relaxed_in": "r²SCAN+U (U = 3 eV on Cu)", "starting_structure": "a calculated one from the Open Quantum Materials Database"}, "values": {"sites": {"Cu": {"Vzz_1e21_V_per_m2": -8.64, "asymmetry": 0.28, "Vzz_axis": "at 89° to its shortest bond (to F)", "isotope": "63Cu", "quadrupole_coupling_size_MHz": 46.0, "highest_NQR_line_MHz": 23.3}, "F1": {"Vzz_1e21_V_per_m2": -10.3, "asymmetry": 0.13}, "F2": {"Vzz_1e21_V_per_m2": -7.08, "asymmetry": 0.6}}}, "ground_state": {"method": "r²SCAN+U", "program": "dft", "energy_above_hull_meV_per_atom": 147, "magnetic_order": "ferromagnetic", "kind_of_order_is_decided_in_this_method": false}, "notes_on_the_results": {"notes": ["By Löwdin's projections, Cu's d orbitals hold 9.56 electrons, and dxy + dx²−y² − (dxz + dyz)/2 − dz² is −0.38, with z along the axis of Vzz. These counts move charge from anions to cations, so they compare only between sites with like neighbours, and to about 0.03 electron. A positive imbalance makes Vzz more positive, but uneven p orbitals, which aren't counted, often outweigh it.", "At F1 and F2, a coarser mesh of k-points may change the gradient by up to a quarter, or by 0.04 × 10²¹ V/m² where it is small.", "The remaining notes are on the crystal's structure and ground state.", "Another structure of this formula, one built by analogy with a form of Ag₂F₃, in space group C2/c, lies 22 meV per atom below the crystal.", "The lowest calculated mixture of competing phases rests on the fitted energy of Cu, with which that metal's compounds are usually off by 0.1 eV for each of its atoms, and seldom by over 0.3. Alloys and other metal-rich compounds of Cu are left out in r²SCAN+U, and one of them might lower the mixture.", "The magnetic order is undecided, since the lowest states are too close to rank with confidence.", "The electrons with a U may settle in several states, and this is the lowest that a search found in this cell.", "The crystal comes out as a metal with its U, which suits insulators: a U favours moments, and an order of charges or orbitals that would open a gap can be missed."]}, "run_times": {"this_property": ["r²SCAN+U single point with electric field gradients, 2 runs (5 atoms, spin-polarised): 37 s (3,000 k-points) and 52 s (6,480 k-points) on 16 vCPUs (AMD EPYC).", "r²SCAN+U single point (5 atoms, 1,536 k-points, spin-polarised): 2.0 min on 4 vCPUs (AMD EPYC).", "Together these used 32 vCPU-minutes."]}}